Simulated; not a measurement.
{"formula": "C12H16K2MgN12O16", "space_group": "C2/m", "property": "relaxed structure and formation energy", "method": {"name": "r²SCAN+rVV10", "program": "dft", "known_error": "On molecular and organic crystals with hydrogen in our tests, none with a Hubbard U, it put 14 formation energies 0.1 eV per atom below their measured enthalpies, and made volumes 5% too small, on average. Its competing phases and elements may have used any of our builds. Put on one zero, their energies agreed within 0.13 meV per atom in nine of ten, but about one magnetic run in fifty ended in another state."}, "notes": ["The hull is built from a list of measured and predicted phases of these elements, in the same method. Most of those were relaxed by a learned potential and then loosely by DFT, which in a few left the potential's cell as it was.", "The formation energy leaves out zero-point energy, which matters with so much hydrogen, and in our tests those of compounds rich in N–H bonds lay 0.06 to 0.19 eV per atom below their measured enthalpies.", "The groups are judged by their atoms' distances, and leave out bonds to metals.", "A label such as C1 counts that element's sites, in the structure's order.", "Our list of phases has no other structure of this formula, so none was compared.", "The gap in r²SCAN+rVV10 is typically 20 to 30% too narrow, by our tests."], "structure": {"cell": {"a": 11.67, "b": 15.936, "c": 6.765, "beta": 117.37}, "sites": [["K", "4i", 0.3547, 0, 0.1316], ["Mg", "2a", 0, 0, 0], ["C", "4g", 0, 0.3165, 0], ["C", "4h", 0, 0.317, 0.5], ["C", "8j", 0.1022, 0.1836, 0.5091], ["C", "8j", 0.104, 0.1825, 0.0151], ["O", "4g", 0, 0.3933, 0], ["O", "4h", 0, 0.3938, 0.5], ["O", "4i", 0.0902, 0, 0.7917], ["O", "4i", 0.1752, 0, 0.2948], ["O", "8j", 0.1985, 0.1472, 0.5162], ["O", "8j", 0.2023, 0.1473, 0.0297], ["N", "4g", 0, 0.1394, 0], ["N", "4h", 0, 0.1409, 0.5], ["N", "8j", 0.101, 0.2701, 0.5107], ["N", "8j", 0.1011, 0.2695, 0.0128], ["H", "8j", 0.0637, 0.049, 0.6926], ["H", "8j", 0.1782, 0.302, 0.5103], ["H", "8j", 0.1788, 0.3007, 0.0129], ["H", "8j", 0.1874, 0.0495, 0.3889]], "relaxed_in": "r²SCAN+rVV10", "before_relaxation": {"source": "a measured one from the Crystallography Open Database", "space_group": "C2/m", "cell": {"a": 11.762, "b": 15.972, "c": 6.98, "beta": 116.88}, "sites": [["K", "4i", 0.3563, 0, 0.1343], ["Mg", "2a", 0, 0, 0], ["C", "4g", 0, 0.3165, 0], ["C", "4h", 0, 0.3171, 0.5], ["C", "8j", 0.1005, 0.1837, 0.506], ["C", "8j", 0.103, 0.1829, 0.0142], ["O", "4g", 0, 0.3928, 0], ["O", "4h", 0, 0.3933, 0.5], ["O", "4i", 0.0908, 0, 0.7978], ["O", "4i", 0.173, 0, 0.2864], ["O", "8j", 0.1956, 0.1478, 0.5111], ["O", "8j", 0.2004, 0.1483, 0.0287], ["N", "4g", 0, 0.1395, 0], ["N", "4h", 0, 0.1407, 0.5], ["N", "8j", 0.0993, 0.2702, 0.5076], ["N", "8j", 0.0999, 0.2696, 0.0118], ["H", "8j", 0.073, 0.0424, 0.717], ["H", "8j", 0.1649, 0.2962, 0.5137], ["H", "8j", 0.1656, 0.2957, 0.0182], ["H", "8j", 0.185, 0.0415, 0.371]]}}, "values": {"formation_energy_eV_per_atom": -0.94, "energy_above_hull_meV_per_atom": 2, "cohesive_energy_eV_per_atom": 4.95, "band_gap_eV": 5.0, "gap_is_direct": false, "least_direct_gap_eV": 5.02, "density_g_per_cm3": 2.04, "volume_Å3_per_atom": 9.47, "magnetic_order": "none", "covalent_groups_of_non_metals_per_formula_unit": {"C3H2N3O3": 4, "H2O": 4}, "dimensions_of_bonding": 3, "is_polar": false, "nearest_neighbours_Å": {"O–H": 0.98, "N–H": 1.03, "C–O": 1.22, "C–N": 1.35, "Mg–O": 2.1, "K–O": 2.78}, "neighbours": {"K": "8 O at 2.78 to 2.88 Å", "Mg": "4 O (2 at 2.10 and 2 at 2.11 Å) and 2 N at 2.22 Å [MgO₄N₂ octahedron, angles 86 to 94°]", "C1, C2, C3 and C4": "1 O at 1.22 to 1.25 Å and 2 N at 1.35 to 1.39 Å", "O1 and O2": "1 C at 1.22 Å and 2 K at 2.82 to 2.84 Å", "O3 and O4": "2 H at 0.98 Å (105 to 107° apart), 1 Mg at 2.10 to 2.11 Å and 1 K at 2.78 to 2.88 Å", "O5": "1 C at 1.25 Å", "O6": "1 C at 1.24 Å and 1 K at 2.83 Å", "N1": "2 C at 1.36 Å (119° apart) and 1 Mg at 2.22 Å", "N2": "2 C at 1.35 Å (119° apart)", "N3 and N4": "1 H at 1.03 to 1.04 Å and 2 C at 1.37 to 1.39 Å (C–N–C 124°)", "H1": "1 O at 0.98 Å, facing 1 N at 1.87 Å (O–H···N 176°)", "H2 and H3": "1 N at 1.03 to 1.04 Å, facing 1 O at 1.73 to 1.75 Å (N–H···O 172 to 175°)", "H4": "1 O at 0.98 Å, facing 1 O at 1.75 Å (O–H···O 171°)"}, "shortest_distances_of_other_pairs_Å": {"K–Mg": 3.81}, "lowest_mixture_of_other_formulas": [{"formula": "NH4HCO3", "space_group": "Pccn", "share_of_atoms": 0.297, "formation_energy_eV_per_atom": -0.965, "structure_is_from": "the Materials Project"}, {"formula": "KHCO3", "space_group": "P-1", "share_of_atoms": 0.203, "formation_energy_eV_per_atom": -1.664, "structure_is_from": "the Materials Project"}, {"formula": "NH4CH2O2N", "space_group": "Ibam", "share_of_atoms": 0.163, "formation_energy_eV_per_atom": -0.731, "structure_is_from": "the Materials Project"}, {"formula": "N2", "space_group": "P4_2/mnm", "share_of_atoms": 0.144, "formation_energy_eV_per_atom": -0.047, "structure_is_from": "the Materials Project"}, {"formula": "C", "share_of_atoms": 0.108}, {"formula": "MgCO3", "space_group": "R-3c", "share_of_atoms": 0.085, "formation_energy_eV_per_atom": -2.26, "structure_is_from": "the Materials Project"}], "energy_above_that_mixture_meV_per_atom": 2}, "measured": ["Measured at an unlisted temperature: a = 11.762 Å, b = 15.972 Å, c = 6.980 Å and β = 116.88° (Meng et al., Dalton transactions, 2019; COD 7700147). The relaxed volume is 4.5% smaller. In the measured cell, the relaxed fractional coordinates put every atom but H within 0.06 Å of its measured place, and every H within 0.20 Å. A measured place of H is often rough, above all where it was found with X-rays, which hardly see H and put it too near the atom that it is bonded to."], "notes_on_the_results": {"notes": ["DFT reaches this structure both by itself and after a learned potential has taken the relaxation's first steps. No distortion of lower symmetry was looked for, except any that an order of spins or orbitals brings, so the crystal may be unstable against one.", "Through its 4 O and 2 N, Mg shares corners with 4 C. Through their 1 O and 2 N, C1 to C3 each share corners with 2 C (C–N–C 119 to 124°). Through its 1 O and 2 N, C4 shares corners with 1 Mg and 2 C (C–N–C 119 to 124°). That count leaves out K.", "The formation energy is relative to bcc K, hcp Mg, graphite, O₂ molecules, N₂ molecules and H₂ molecules.", "No moments survive from a start with parallel spins.", "The band gap is indirect, from the zone-boundary point k = (1, 0, −0.5) to the zone-boundary point k = (0, 1, 0). The least direct gap lies at the zone-boundary point k = (0, 1, 0). Here k is in the reciprocal axes of the conventional cell."]}, "run_times": {"relaxation_and_ground_state": ["The learned potential PET-MAD, first guess at the structure, which DFT may not use (59 atoms): 27 s on 4 vCPUs (Intel Xeon).", "r²SCAN+rVV10 single point, 3 runs (59 atoms): from 15 s (24 k-points, spin-polarised) to 19 s (80 k-points) on 16 vCPUs (AMD EPYC), summing to 50 s.", "r²SCAN+rVV10 relaxation, 2 runs (59 atoms): 20 s (12 k-points, 8 steps) and 21 s (24 k-points, 7 steps) on 16 vCPUs (AMD EPYC).", "r²SCAN+rVV10 single point with band energies, 3 runs (59 atoms, 24 k-points): from 17 s (bands at 15 k-points) to 24 s (bands at 61 k-points) on 16 vCPUs (AMD EPYC), summing to 60 s.", "Together these used 42 vCPU-minutes."]}}